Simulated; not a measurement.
{"formula": "BaNiPdAs2", "space_group": "I-4m2", "property": "plasma frequency and Fermi velocity", "method": {"name": "r²SCAN", "program": "The DFT code and BoltzTraP2 26.3.1", "known_error": "In our tests on 28 metals, its plasma frequencies missed the measured ones by 13% in the median and were mostly too high, most of all in the magnets Fe and FeSn, at 1.7 and 2.6 times the measured."}, "notes": ["BoltzTraP2 interpolated the bands from 444 irreducible k-points. The sums over the Fermi surface are at 300 K, without spin–orbit coupling. The plasma frequency is Drude's, unscreened. All electrons are taken to have one mean free path λ, which isn't calculated. Correlations that make electrons heavier are left out."], "structure": {"cell": {"a": 4.264, "c": 11.798}, "sites": [["Ba", "2a", 0, 0, 0], ["Ni", "2c", 0, 0.5, 0.25], ["Pd", "2d", 0, 0.5, 0.75], ["As", "4e", 0, 0, 0.3498]], "relaxed_in": "r²SCAN", "starting_structure": "a calculated one from the Alexandria database"}, "values": {"plasma_frequency_eV": 4.33, "rms_fermi_velocity_1e5_m_per_s": 4.75, "resistivity_times_mean_free_path_1e-16_ohm_m2": 13.0, "lowest_plasma_frequency_eV": 2.4, "highest_plasma_frequency_eV": 5.02, "resistivity_times_mean_free_path_along_best_axis_1e-16_ohm_m2": 9.86, "resistivity_times_mean_free_path_along_worst_axis_1e-16_ohm_m2": 36.2}, "ground_state": {"method": "r²SCAN", "program": "dft", "energy_above_hull_meV_per_atom": 57, "magnetic_order": "none"}, "notes_on_the_results": {"notes": ["The plasma frequency is 5.02 eV in the ab plane and 2.40 along c, with a root mean square of 4.33. On their own k-mesh, these sums have 0.68 states per eV and atom at the Fermi level.", "The resistivity times λ is 9.86 × 10⁻¹⁶ Ω m² in the ab plane and 36.2 along c, with a harmonic mean of 13.0."]}, "run_times": {"this_property": ["r²SCAN single point with band energies, 4 runs (5 atoms, 400 k-points): from 25 s (bands at 87 k-points) to 65 s (bands at 320 k-points) on 4 vCPUs (Intel Xeon), summing to 2.7 min.", "r²SCAN single point with band energies (5 atoms, 400 k-points, bands at 444 k-points): 29 s on 16 vCPUs (Intel Xeon).", "BoltzTraP2, band interpolation and Boltzmann transport, 3 runs (5 atoms, 4 bands): from 4 s (87 irreducible k-points) to 5 s (444 irreducible k-points) on 4 vCPUs (AMD EPYC), summing to 14 s.", "Together these used 19 vCPU-minutes."]}}